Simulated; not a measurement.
{"formula": "Zr3V3C", "space_group": "Fd-3m", "property": "magnetic moments under pressure", "method": {"name": "r²SCAN, from cells of slightly less and more volume with the shape and atoms relaxed, at 0 K", "program": "dft", "known_error": "In our tests of r²SCAN on three strongly magnetic metals, the net moment's fall with pressure was within 12% of the measured one in two of them, but three times too small in YFe₂, and in 29 crystals whose d ln m/d ln V was 1 or more, another meta-GGA found no magnetic order in half, and typically differed by a factor of two in the rest."}, "notes": ["The remaining notes are on the crystal's structure and ground state.", "r²SCAN can give a metal moments that are too large, or that the real one lacks, and can choose the wrong order.", "r²SCAN's large moments on V made several metals' volumes over 5% too large in our tests."], "caution": "Some of these results are doubtful; see the notes after them.", "values": {"log_moment_slope_with_log_volume": 5.94, "hydrostatic_bulk_modulus_GPa": 123}, "structure": {"origin_choice": 2, "cell": {"a": 12.298}, "sites": [["Zr", "48f", 0.4362, 0.125, 0.125], ["V", "16c", 0, 0, 0], ["V", "32e", 0.2006, 0.2006, 0.2006], ["C", "16d", 0.5, 0.5, 0.5]], "relaxed_in": "r²SCAN", "starting_structure": "a calculated one from the Materials Project"}, "ground_state": {"method": "r²SCAN", "program": "dft", "energy_above_hull_meV_per_atom": 88, "magnetic_order": "antiferromagnetic", "kind_of_order_is_decided_in_this_method": false}, "notes_on_the_results": {"notes": ["With 2% less and more volume (steps of 0.02 in ln V), and the shape and atoms relaxed, in the same magnetic order, the pressure changes by +2.48 and −2.44 GPa, which is a bulk modulus of 123 GPa.", "The integral of the spin density's size, which is 0.56 μB per atom, changes by −12.92% when squeezed and by +10.84% when stretched, so d ln m/d ln V is 5.94.", "Its elastic constants didn't settle whether the structure is mechanically stable, and these results are for it with its symmetry kept.", "The remaining notes are on the crystal's structure and ground state.", "The magnetic order is undecided, since a last start reached a state below the one that is given, and no other orders were tried there.", "Relaxed from the opposed order's structure and larger moments, the crystal reaches a state with opposed spins that lies 4.6 meV per magnetic atom below the state that is given. So it would distort, and the values are the undistorted crystal's.", "In its magnetic order, a distortion strains the crystal by up to 0.4% and shifts atoms by up to 0.03 Å, which is averaged out in the structure that is given."]}, "run_times": {"this_property": ["r²SCAN relaxation in a fixed cell, 7 runs (56 atoms, 108 k-points, spin-polarised): from 21 min (6 steps) to 77 min (8 steps) on 16 vCPUs (AMD EPYC), summing to 5.9 h."]}}